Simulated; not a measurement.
{"material": "amorphous SiO₂/largely crystalline HfO₂ with an oxide layer of 50% Li and 50% Sn, at 3.6×10¹⁴ cations/cm²", "family": "thinner and thicker dipole layers between amorphous silica and largely crystalline hafnia", "design": {"dopant": "Sn", "codopant": "Li", "share": 50, "cations": 4}, "added_cations_1e14_per_cm2": {"Li": 1.81, "Sn": 1.81}, "method": "Learned potentials made this structure. NEP89 quenched the two films, and PET-MAD relaxed them, and then, with every mass set to 25 u, melted the middle of the stack at 5000 K, held it at 3200 K for 4.5 ps, cooled it to 1400 K in 9 ps and then to 100 K, and relaxed it. r²SCAN at 500 eV (PAW, Γ point, dipole correction) then relaxed it for up to 12 steps, towards 0.12 eV/Å. Atoms tagged 0 stayed where the potentials put them, and those tagged 2 moved as one body. The undoped stacks' and crystalline oxides' values were calculated beforehand in the DFT code, with the same PAW files. A threshold shift is the vacuum step of a blank, which is the same stack with a layer of HfO₂, less this stack's. The blank's layer has as many cations as this one. What HSE06 adds to the blank is taken from a blank with eight. No cell was tested for whether bonds still join the silica to the hafnia.", "check_against_measurements": "At this dose the method failed its check. With La, Al and Y, mean shifts from the blank were 0.165 V off, where predicting no shift gives 0.166, though the three came out in the measured order. From the stack with no layer, which wasn't the check's zero, they were 0.05 V off. The measured values were interpolated or scaled from other doses, and the other elements and quantities are unchecked at this one. No measured shift was compared for Li. No measured shift was compared for Sn.", "limits": "There is no silicon channel, gate metal or fixed charge, and the layer was put at the interface by hand. The potentials have no explicit long-range electrostatics. PET-MAD's energies favour large dipoles more than r²SCAN's do, so it probably exaggerates differences between layers. The slab's free faces can set its gap. The melt's height is fixed by an assumed volume for each oxide, which the added thickness mostly repeats.", "note": "This is one small glass. Its step scatters from glass to glass by 0.6 to 1.2 V, depending on the layer, so only the mean of many is a prediction. A state's shares are as the DFT code divides it among the atoms, and another division would give other shares.", "zero_of_the_shifts": "The blank only adds HfO₂ to HfO₂, which should shift nothing, yet its vacuum step lies 0.21 ± 0.05 V from that of the stack with no layer, for an unknown cause. So the zero of these shifts is unsure by about that much, and those from the blank were mostly more negative than the measured ones.", "threshold_shift_of_all_cells_V": {"mean": -0.306, "standard_error": 0.077, "cells": 124, "mean_from_the_stack_with_no_layer": -0.094}, "r2SCAN": {"vacuum_step_hafnia_less_silica_eV": -0.509, "slab_gap_eV": 3.121, "highest_filled_state_shares": {"O": 0.92, "Si": 0.01, "Hf": 0.05, "Sn": 0.0, "Li": 0.02}, "lowest_empty_state_shares": {"O": 0.56, "Si": 0.0, "Hf": 0.09, "Sn": 0.33, "Li": 0.02}, "threshold_shift_V": -1.104, "largest_force_left_eV_per_angstrom": 0.115, "dopants": {"Li": {"effective_coordination_number": 3.04, "oxygen_bond_angstrom": 2.015, "share_of_its_oxygens_on_Si": 0.33, "share_of_its_oxygens_on_Hf": 0.83}, "Sn": {"effective_coordination_number": 5.47, "oxygen_bond_angstrom": 2.095, "share_of_its_oxygens_on_Si": 0.0, "share_of_its_oxygens_on_Hf": 1.0}}, "Si_O_Si_bridges": 47, "oxygens_on_one_Si": 2, "O_O_bonds": 0}, "structure_from_the_learned_potentials": {"cell_angstrom": [10.5, 10.5, 27.0], "elements": "O O O O O O Si O O O O Si O Si O O O O O O Si Si O O O Si O O Si Si O O Si O O O Si Si O O O Si O Si O Si O O O O O Si Si Si O O Si Si O Si O Si O Si O O O Si O O O Si O Hf Hf O O Hf O Hf Hf O O Hf O O Hf O O O O O Hf Hf Hf O O O O O O Hf O Hf O O O Hf O Hf O Hf Hf Hf O O Hf O O O O O O Hf O O O O O O O O Hf O O O Hf Hf O O Hf Hf O O O O Sn Li Sn Li O O O", "tags": "011100101001001010101011100101000010110010110100011001110010010011011101122211221122222221111111222122221222111221111121211112221121122121222111111111111", "positions_angstrom": [[5.513, 0.102, 5.315], [9.597, 0.634, 9.617], [0.031, 6.457, 11.96], [6.224, 6.981, 10.018], [1.048, 9.253, 6.078], [4.401, 6.578, 8.203], [4.383, 3.625, 9.478], [0.268, 1.223, 5.274], [6.692, 2.312, 13.152], [9.171, 1.807, 7.26], [7.974, 6.078, 5.146], [5.414, 2.363, 12.17], [6.774, 4.021, 6.124], [9.333, 6.546, 7.887], [7.9, 0.19, 11.82], [2.059, 8.61, 8.392], [9.511, 8.793, 10.925], [5.366, 3.629, 8.205], [9.372, 6.599, 9.52], [2.837, 3.448, 8.765], [5.11, 7.69, 9.099], [8.251, 4.642, 5.924], [4.222, 4.951, 10.439], [7.993, 6.823, 11.887], [4.491, 3.641, 12.747], [6.03, 10.327, 8.329], [4.247, 4.987, 6.161], [6.365, 0.018, 9.866], [10.263, 1.562, 8.412], [2.479, 8.649, 9.952], [8.074, 7.434, 7.332], [4.642, 2.486, 5.906], [9.298, 1.867, 5.64], [9.106, 3.44, 5.202], [0.005, 0.517, 12.044], [2.879, 0.58, 5.814], [6.33, 10.265, 11.465], [1.518, 6.015, 11.438], [4.71, 0.629, 7.788], [7.489, 8.835, 5.219], [2.13, 1.049, 13.186], [4.408, 0.924, 6.198], [1.893, 7.279, 10.532], [1.627, 0.763, 11.703], [7.22, 0.104, 7.275], [4.232, 5.106, 12.067], [5.75, 8.758, 8.092], [9.016, 5.047, 7.313], [2.831, 7.26, 6.258], [1.885, 2.057, 10.77], [2.069, 9.95, 10.822], [1.318, 0.357, 6.194], [1.547, 7.996, 6.984], [1.57, 3.303, 9.79], [2.767, 5.729, 12.47], [1.308, 4.655, 10.608], [7.268, 7.373, 5.899], [4.265, 6.544, 6.581], [6.141, 8.731, 11.953], [5.257, 3.793, 6.593], [1.049, 0.831, 7.731], [6.431, 7.176, 11.604], [5.643, 7.14, 5.939], [7.098, 10.354, 5.663], [5.158, 2.625, 10.532], [4.09, 8.513, 10.052], [0.276, 7.023, 7.267], [9.342, 10.405, 11.062], [5.457, 6.162, 12.453], [0.212, 2.989, 8.997], [8.124, 0.929, 5.002], [9.369, 7.172, 11.052], [2.222, 2.148, 18.263], [0.427, 1.934, 21.568], [0.427, 7.189, 21.566], [5.68, 3.087, 21.989], [1.845, 9.507, 14.658], [7.549, 0.867, 14.533], [9.181, 8.339, 21.991], [9.178, 9.774, 20.462], [0.515, 0.967, 17.907], [9.18, 10.061, 18.384], [2.172, 8.337, 21.992], [7.427, 7.19, 21.571], [7.426, 0.685, 19.981], [3.926, 0.685, 19.979], [2.177, 4.523, 20.469], [5.678, 8.338, 21.998], [9.178, 5.896, 21.939], [5.743, 4.855, 18.312], [7.598, 10.215, 16.453], [2.146, 4.796, 18.305], [5.651, 9.001, 16.395], [2.189, 8.798, 16.498], [7.429, 1.006, 17.945], [9.099, 4.801, 18.193], [7.43, 3.411, 20.174], [3.927, 5.936, 19.984], [0.43, 5.928, 19.986], [5.726, 7.379, 17.978], [0.429, 3.402, 20.177], [3.926, 7.187, 21.57], [5.674, 0.647, 21.936], [2.176, 9.772, 20.461], [7.462, 7.616, 16.094], [0.427, 8.652, 20.168], [2.18, 5.895, 21.94], [5.679, 4.528, 20.465], [7.362, 4.816, 16.163], [3.952, 0.956, 17.89], [9.128, 7.343, 18.12], [5.677, 9.775, 20.467], [9.181, 4.525, 20.468], [7.417, 6.239, 17.835], [7.063, 2.214, 16.139], [5.691, 10.083, 18.224], [2.274, 3.49, 16.739], [3.977, 4.841, 16.371], [2.175, 3.084, 21.997], [0.34, 7.568, 16.288], [3.928, 3.41, 20.18], [9.286, 2.214, 14.815], [5.688, 2.12, 18.259], [3.971, 6.318, 17.802], [0.282, 10.11, 16.466], [9.176, 0.644, 21.935], [3.928, 8.658, 20.182], [0.426, 0.678, 19.983], [1.147, 1.898, 16.016], [9.246, 2.082, 17.776], [7.426, 5.937, 19.987], [3.874, 10.168, 16.359], [9.171, 8.793, 16.67], [9.178, 3.086, 21.994], [5.675, 5.896, 21.939], [3.976, 7.7, 16.192], [7.428, 1.941, 21.564], [0.399, 6.141, 17.79], [7.426, 8.659, 20.18], [2.176, 0.642, 21.933], [3.926, 1.937, 21.565], [0.509, 0.529, 14.559], [2.159, 10.052, 18.271], [5.955, 10.068, 14.648], [0.42, 4.558, 16.342], [3.988, 2.359, 16.324], [9.098, 3.528, 16.345], [7.231, 6.226, 14.817], [5.614, 3.543, 16.745], [3.643, 10.499, 14.309], [9.176, 10.121, 14.406], [5.149, 0.695, 12.094], [2.174, 7.266, 17.984]]}, "structure_after_r2SCAN": {"cell_angstrom": [10.5, 10.5, 27.0], "elements": "O O O O O O Si O O O O Si O Si O O O O O O Si Si O O O Si O O Si Si O O Si O O O Si Si O O O Si O Si O Si O O O O O Si Si Si O O Si Si O Si O Si O Si O O O Si O O O Si O Hf Hf O O Hf O Hf Hf O O Hf O O Hf O O O O O Hf Hf Hf O O O O O O Hf O Hf O O O Hf O Hf O Hf Hf Hf O O Hf O O O O O O Hf O O O O O O O O Hf O O O Hf Hf O O Hf Hf O O O O Sn Li Sn Li O O O", "tags": "011100101001001010101011100101000010110010110100011001110010010011011101122211221122222221111111222122221222111221111121211112221121122121222111111111111", "positions_angstrom": [[5.513, 0.102, 5.315], [9.599, 0.628, 9.595], [0.013, 6.437, 11.971], [6.29, 6.93, 9.964], [1.048, 9.253, 6.078], [4.401, 6.578, 8.203], [4.354, 3.633, 9.451], [0.268, 1.223, 5.274], [6.826, 2.367, 12.834], [9.171, 1.807, 7.26], [7.974, 6.078, 5.146], [5.427, 2.372, 12.064], [6.774, 4.021, 6.124], [9.333, 6.546, 7.887], [7.967, 0.179, 11.817], [2.059, 8.61, 8.392], [9.526, 8.771, 10.893], [5.366, 3.629, 8.205], [9.362, 6.582, 9.52], [2.837, 3.448, 8.765], [5.152, 7.662, 9.091], [8.251, 4.642, 5.924], [4.213, 4.954, 10.414], [7.997, 6.816, 11.911], [4.525, 3.633, 12.702], [6.03, 10.327, 8.329], [4.247, 4.987, 6.161], [6.393, 0.028, 9.871], [10.263, 1.562, 8.412], [2.529, 8.637, 9.929], [8.074, 7.434, 7.332], [4.642, 2.486, 5.906], [9.298, 1.867, 5.64], [9.106, 3.44, 5.202], [0.134, 0.49, 11.926], [2.879, 0.58, 5.814], [6.35, 10.272, 11.491], [1.509, 6.035, 11.435], [4.71, 0.629, 7.788], [7.489, 8.835, 5.219], [2.332, 1.209, 12.913], [4.408, 0.924, 6.198], [1.865, 7.354, 10.603], [1.729, 0.814, 11.509], [7.22, 0.104, 7.275], [4.227, 5.095, 12.042], [5.75, 8.758, 8.092], [9.016, 5.047, 7.313], [2.831, 7.26, 6.258], [1.792, 2.113, 10.608], [2.184, 10.025, 10.653], [1.318, 0.357, 6.194], [1.547, 7.996, 6.984], [1.514, 3.389, 9.694], [2.742, 5.671, 12.452], [1.277, 4.751, 10.494], [7.268, 7.373, 5.899], [4.265, 6.544, 6.581], [6.16, 8.711, 11.841], [5.257, 3.793, 6.593], [1.049, 0.831, 7.731], [6.434, 7.155, 11.554], [5.643, 7.14, 5.939], [7.098, 10.354, 5.663], [5.079, 2.584, 10.46], [4.123, 8.434, 10.066], [0.276, 7.023, 7.267], [9.4, 10.379, 11.031], [5.433, 6.174, 12.385], [0.166, 3.043, 8.902], [8.124, 0.929, 5.002], [9.371, 7.156, 11.048], [2.553, 2.307, 17.771], [0.748, 2.087, 21.061], [0.749, 7.342, 21.06], [6.001, 3.24, 21.483], [2.118, 9.56, 14.17], [7.848, 0.895, 14.13], [9.502, 8.492, 21.484], [9.499, 9.927, 19.956], [0.846, 1.121, 17.447], [9.484, 10.212, 17.879], [2.494, 8.49, 21.486], [7.748, 7.344, 21.064], [7.748, 0.838, 19.475], [4.248, 0.838, 19.473], [2.499, 4.676, 19.963], [5.999, 8.492, 21.492], [9.499, 6.05, 21.433], [6.075, 4.983, 17.776], [7.836, 10.346, 16.018], [2.476, 4.944, 17.773], [5.955, 9.081, 15.94], [2.503, 8.907, 16.013], [7.728, 1.164, 17.476], [9.424, 4.924, 17.698], [7.752, 3.564, 19.668], [4.249, 6.089, 19.478], [0.752, 6.081, 19.48], [6.044, 7.504, 17.466], [0.75, 3.555, 19.67], [4.248, 7.34, 21.064], [5.996, 0.8, 21.43], [2.498, 9.925, 19.954], [7.786, 7.739, 15.599], [0.748, 8.805, 19.661], [2.501, 6.048, 21.434], [6.0, 4.681, 19.958], [7.767, 4.952, 15.619], [4.258, 1.07, 17.381], [9.445, 7.464, 17.611], [5.998, 9.928, 19.96], [9.502, 4.678, 19.962], [7.753, 6.364, 17.314], [7.39, 2.365, 15.662], [5.977, 10.214, 17.746], [2.586, 3.619, 16.229], [4.297, 4.958, 15.85], [2.497, 3.237, 21.491], [0.642, 7.679, 15.78], [4.249, 3.563, 19.674], [9.606, 2.229, 14.344], [5.984, 2.261, 17.757], [4.276, 6.434, 17.294], [0.657, 10.203, 16.065], [9.498, 0.797, 21.428], [4.25, 8.812, 19.675], [0.748, 0.831, 19.476], [1.428, 2.027, 15.576], [9.562, 2.213, 17.273], [7.748, 6.09, 19.48], [4.204, 10.279, 15.832], [9.48, 8.948, 16.152], [9.499, 3.24, 21.488], [5.997, 6.05, 21.432], [4.281, 7.797, 15.699], [7.749, 2.094, 21.057], [0.701, 6.278, 17.279], [7.748, 8.812, 19.673], [2.497, 0.795, 21.426], [4.248, 2.09, 21.059], [0.751, 0.614, 14.216], [2.515, 10.209, 17.78], [6.324, 10.083, 14.128], [0.719, 4.673, 15.82], [4.298, 2.47, 15.806], [9.42, 3.634, 15.841], [7.875, 6.389, 14.29], [5.915, 3.665, 16.228], [3.836, 10.579, 13.835], [9.463, 10.05, 14.154], [5.123, 0.705, 12.053], [2.478, 7.404, 17.493]]}, "run_times": ["melt and quench of 2 cells with the learned potential PET-MAD, 64 runs (153 atoms): 2,410 to 6,810 s each on 4 vCPUs (AMD EPYC, Intel Xeon).", "r²SCAN relaxation, 128 runs (153 atoms): 100 to 807 s each on 16 vCPUs (AMD EPYC, Intel Xeon).", "HSE06 single point, 4 runs (153 atoms): 536 to 932 s each on 16 vCPUs (AMD EPYC, Intel Xeon)."]}